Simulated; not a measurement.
{"formula": "VW6Cr", "space_group": "Cmmm", "property": "optical response and colour of a metal", "method": {"name": "r²SCAN", "program": "dft", "known_error": "In our tests on 21 metals, its reflectance near 633 nm missed the measured one by 4 percentage points in the median, but by 19 to 28 in copper, TiN and AuAl₂, and in an earlier test by 38 in VN."}, "notes": ["The spectrum is that of independent particles, without local fields or spin–orbit coupling. The free electrons' damping isn't calculated, but taken as 0.1 eV. The transitions between bands are smeared by 0.1 eV, and their lifetimes, which would smooth peaks and dips, are left out.", "A reflectance is a flat surface's at normal incidence, and the colour is that of its mirror reflection in daylight. They and ε are means over polarisations. The film is free-standing and has that mean ε, and the sunlight is AM1.5G. The sphere is far smaller than the wavelength, and a value for a range is a mean over photon energy.", "The lowest plasmon is taken as the first energy at which ε₁ rises through zero with an ε₂ under 2, or under 5 if that zero is sharp.", "The remaining notes are on the crystal's structure and ground state.", "r²SCAN puts the magnetic metals Cr, Fe and Co too low in energy beside many of their compounds, so one that has been made can seem unstable, most of all where that element is among its competing phases."], "structure": {"cell": {"a": 6.233, "b": 8.793, "c": 4.398}, "sites": [["V", "2a", 0, 0, 0], ["W", "4e", 0.25, 0.25, 0], ["W", "4h", 0.2516, 0, 0.5], ["W", "4j", 0, 0.2494, 0.5], ["Cr", "2b", 0.5, 0, 0]], "relaxed_in": "r²SCAN", "starting_structure": "a calculated one from the Alexandria database"}, "values": {"unscreened_plasma_energy_of_free_electrons_eV": 6.39, "least_unscreened_plasma_energy_over_polarisations_eV": 6.19, "polarisation_of_plasmon_and_onset": "none, as they are those of the mean ε", "lowest_plasmon_eV": null, "interband_onset_eV": null, "reflectance_percent": {"450 nm": 55, "550 nm": 56, "633 nm": 58, "650 nm": 58}, "permittivity_at_633_nm": {"ε1": 0.71, "ε2": 27}, "interband_ε2": {"0.5 eV": 40, "0.75 eV": 34, "1 eV": 40, "1.25 eV": 39, "1.5 eV": 33, "2 eV": 26, "3 eV": 20, "5 eV": 24}, "colour_CIELAB": {"L*": 80, "a*": 1, "b*": 1, "C*": 2}, "sunlight_absorbed_by_an_opaque_piece_percent": 37, "daylight_through_a_10_nm_film_percent": 17, "width_of_hyperbolic_range_eV": 0.0, "absorption_of_a_small_sphere_in_water_um2_per_um3": {"400 to 700 nm": 11, "700 to 1350 nm": 4.1}, "mean_interband_ε2_from_800_to_2500_nm": 37}, "ground_state": {"method": "r²SCAN", "program": "dft", "energy_above_hull_meV_per_atom": 76, "magnetic_order": "none"}, "notes_on_the_results": {"notes": ["The free electrons' plasma energy is 6.39 eV (6.4 along a, 6.2 along b and 6.6 along c). The mean ε₁ first rises through zero at 1.82 eV, but with an ε₂ of 27 that is too damped to count as a plasmon. The mean ε has no plasmon up to 24 eV.", "Up to 8 eV, the mean ε₂ of the transitions between bands has local peaks of 41 at 1.1 eV and 25 at 4.8 eV. It is already over 1 at 0.3 eV, the lowest energy that is looked at, so no onset is given.", "The absorption of a small sphere of it in water has no strong, clear peak between 0.5 and 5 eV, but rises to 23 μm² per μm³ by 5 eV. The sphere's plasmon needs ε₁ near −3.5 and a small ε₂.", "From 1.75 eV to 1.92 eV, ε₁ is negative for one polarisation and positive for another, and that is the widest of several such stretches. But to count as hyperbolic it has to be larger in size than ε₂ in both, and no such range is 0.05 eV wide. Within that stretch it comes nearest at 1.84 eV, where ε is −0.98 + 27i along a, 0.55 + 28i along b and 0.89 + 27i along c."]}, "run_times": {"this_property": ["r²SCAN single point with independent-particle optics (8 atoms, 490 k-points, 245-point k-mesh for the optics, 138 bands, k·p interpolation between the k-points): 1.9 min on 4 vCPUs (AMD EPYC)."]}}